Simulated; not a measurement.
{"formula": "Ni14IrGa", "space_group": "Amm2", "property": "orbital make-up of the electronic states", "method": {"name": "r²SCAN, with Löwdin's projections of the states", "program": "our DFT code", "known_error": "In our tests on 61 crystals, our DFT code and VASP agreed within 0.05 eV on a centre and 1 point on a share nine times in ten, but another choice of orbitals often changes a share by 10 to 60% of itself, and typically moves a centre by 0.1 eV, or by 0.3 for an early metal's d and 0.7 for a metal's p."}, "notes": ["Our DFT code projects the states on free atoms' orbitals, made orthogonal by Löwdin's method, and our own script averages over energy, so counts and shares are approximate.", "A shell's centre is the mean energy of the middle 80% of its filled states, over all its element's atoms, and its marks are the means around their 10% and 90% points. Its count includes its share of the bonds, so a formally empty shell has one too.", "Energies are from the Fermi level, and states are counted down to −12 eV, or −17 for Ga 4s and Ga 4p. A shell may have gaps between its marks, so its centre is a mean and needn't be a level. Weight in a distant band can pull a mark far out, and the centre too.", "Densities of states are of both spins, and are converged to about 5%, except beside narrow peaks and in dips. Those at the Fermi level are averaged over about 0.1 eV, so beside a steep edge they take in its tail.", "The rest of the states lies in shells that aren't named, such as most elements' outer s, or in no orbital, as between the atoms. Most metals' empty p shells aren't projected on, so their neighbours' counts and shares take in part of that weight.", "These states are calculated without spin–orbit coupling, which would split Ir 5d.", "The remaining notes are on the crystal's structure and ground state.", "r²SCAN can give a metal moments that are too large, or that the real one lacks, and can choose the wrong order."], "structure": {"cell": {"a": 8.147, "b": 4.98, "c": 8.681}, "sites": [["Ni", "2a", 0, 0, 0.0005], ["Ni", "2a", 0, 0, 0.5], ["Ni", "4c", 0.2454, 0, 0.1653], ["Ni", "4c", 0.2464, 0, 0.6662], ["Ni", "4d", 0, 0.2505, 0.7493], ["Ni", "4e", 0.5, 0.2487, 0.0815], ["Ni", "8f", 0.2444, 0.2489, 0.9174], ["Ir", "2b", 0.5, 0, 0.3307], ["Ga", "2b", 0.5, 0, 0.8311]], "relaxed_in": "r²SCAN", "starting_structure": "a calculated one from the Alexandria database"}, "values": {"filled_shells": {"Ni 3d": {"electrons_per_atom": 8.8, "centre_eV": -2.26, "lower_mark_eV": -4.3, "upper_mark_eV": -0.7}, "Ir 5d": {"electrons_per_atom": 8.1, "centre_eV": -3.62, "lower_mark_eV": -5.8, "upper_mark_eV": -0.7}, "Ga 4s": {"electrons_per_atom": 1.2, "centre_eV": -8.15, "lower_mark_eV": -10.1, "upper_mark_eV": -2.9}, "Ga 4p": {"electrons_per_atom": 2.7, "centre_eV": -4.7, "lower_mark_eV": -7.3, "upper_mark_eV": -1.6}}, "states_at_the_fermi_level_per_eV_per_atom": 1.14, "mean_states_per_eV_per_atom_in_ranges_from_the_fermi_level": {"−1.5 to 0 eV": 1.78, "−0.3 to 0 eV": 1.12, "0 to 0.3 eV": 1.01, "0 to 1.5 eV": 0.64}, "shares_at_the_fermi_level_percent": {"Ni 3d": 87, "Ir 5d": 4, "Ga 4p": 1, "Ga 4s": 1, "the rest": 7}, "states_at_the_fermi_level_per_eV_per_atom_of_its_element": {"Ni 3d": 1.13, "Ir 5d": 0.75, "Ga 4s": 0.12, "Ga 4p": 0.17}}, "ground_state": {"method": "r²SCAN", "program": "our DFT code", "energy_above_hull_meV_per_atom": 38, "magnetic_order": "ferromagnetic"}, "notes_on_the_results": {"notes": ["Within 1.5 eV of the Fermi level the density of states, per eV and atom and averaged over about 0.1 eV, is highest (2.87) at −1.15 eV. Within 1.5 eV of the Fermi level it is lowest (0.30) at the upper end of that range."]}, "run_times": {"this_property": ["Our DFT code, r²SCAN single point with density of states (16 atoms, 320 k-points, 1,800-point k-mesh for the density of states, spin-polarised): 6.6 min on 16 vCPUs (Intel Xeon)."]}}